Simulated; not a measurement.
{"formula": "BaH2TeO2F4", "space_group": "Pmn2_1", "property": "electric field gradients and quadrupole couplings", "method": {"name": "r²SCAN", "program": "dft", "known_error": "In our tests on 74 crystals, 83 quadrupole couplings of various elements lay typically 10% from the measured ones, and within 25% four times in five, though small ones can be far off."}, "notes": ["The gradients are for atoms at rest. Vzz is the tensor's principal value of largest size. A coupling is the size of eQVzz/h, for the isotope's tabulated quadrupole moment Q (Stone, IAEA, INDC(NDS)-0833, 2021). A site's number counts its element's sites in the structure's order.", "Spin–orbit coupling is left out, which can move the gradients at and beside Te. In our tests it moved some heavy elements' by next to nothing, and Bi's in Bi₂Se₃ by over half.", "Our tests had no ²H. Where water or a CH₃, NH₃ or NH₄ group turns, a measured coupling is an average, and can be far smaller.", "The remaining notes are on the crystal's structure and ground state.", "The gap in r²SCAN is typically 20 to 30% too narrow, by our tests.", "With spin–orbit coupling a gap in r²SCAN is usually too narrow, so it needn't be nearer the real one than the gap without."], "caution": "Some of these results are doubtful; see the notes after them.", "values": {"sites": {"Ba": {"Vzz_1e21_V_per_m2": -6.8, "asymmetry": 0.76, "isotope": "137Ba", "quadrupole_coupling_size_MHz": 38.8, "highest_NQR_line_MHz": 21.2}, "H": {"Vzz_1e21_V_per_m2": 3.6, "asymmetry": 0.1, "isotope": "2H", "quadrupole_coupling_size_MHz": 0.249, "highest_NQR_line_MHz": 0.192}, "Te": {"Vzz_1e21_V_per_m2": -40.8, "asymmetry": 0.48}, "O": {"Vzz_1e21_V_per_m2": 10.8, "asymmetry": 0.99, "isotope": "17O", "quadrupole_coupling_size_MHz": 6.67, "highest_NQR_line_MHz": 1.77}, "F1": {"Vzz_1e21_V_per_m2": 15.6, "asymmetry": 0.07}, "F2": {"Vzz_1e21_V_per_m2": 3.62, "asymmetry": 0.6}, "F3": {"Vzz_1e21_V_per_m2": 9.14, "asymmetry": 0.3}}}, "structure": {"cell": {"a": 8.236, "b": 7.057, "c": 4.697}, "sites": [["Ba", "2a", 0, -0.1439, 0], ["H", "4b", 0.2075, 0.4564, -0.0607], ["Te", "2a", 0, 0.3604, 0.3103], ["O", "4b", 0.1695, 0.5139, 0.1167], ["F", "2a", 0, 0.2376, -0.0657], ["F", "2a", 0, 0.6922, 0.5092], ["F", "4b", 0.1699, 0.1314, 0.3455]], "relaxed_in": "r²SCAN", "starting_structure": "a calculated one from the Open Quantum Materials Database"}, "ground_state": {"method": "r²SCAN", "program": "dft", "energy_above_hull_meV_per_atom": 38, "magnetic_order": "none"}, "notes_on_the_results": {"notes": ["By Löwdin's projections, O's p orbital along the axis of Vzz holds 1.48 electrons, and the two across it 1.78 each on average. These counts move charge from anions to cations, so they compare only between sites with like neighbours, and to about 0.03 electron. In our tests such counts followed large changes of a gradient, but not always those of about 10%.", "Where the asymmetry is near 1, Vzz's sign and axis say little.", "The remaining notes are on the crystal's structure and ground state.", "The crystal's relaxation moved far from the starting structure."]}, "run_times": {"this_property": ["r²SCAN single point with electric field gradients (20 atoms, 144 k-points): 36 s on 4 vCPUs (AMD EPYC).", "r²SCAN single point (20 atoms, 144 k-points): 37 s on 4 vCPUs (AMD EPYC).", "Together these used 4.9 vCPU-minutes."]}}